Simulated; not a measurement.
{"formula": "AgNb(PO4)2", "space_group": "C2/m", "property": "Seebeck coefficient against doping and temperature", "of": {"carriers": "electrons"}, "method": {"name": "Boltzmann equation at a constant relaxation time, on HSE06's bands with spin–orbit coupling, as our own script fitted them to its levels and r²SCAN's", "program": "The DFT code and BoltzTraP2 26.3.1", "known_error": "In our only tests with gaps over 1 eV in r²SCAN, on three oxides and TiCoSb, whose gaps reach 2.2 eV, it fell short of all 14 measured coefficients, typically by a third."}, "notes": ["BoltzTraP2 interpolated the bands from 188 k-points that symmetry leaves distinct, and misses further points near the edges by about 1 meV.", "Each mass is that of one parabolic band with as many electrons and the same conductivity or Seebeck coefficient.", "While one sign of carrier conducts, the coefficient depends on how the relaxation time changes with energy, and not on its length. The second set of values has scattering in proportion to the density of states, which in doped crystals missed measurements by more, nearly always falling short, and sometimes had the wrong sign.", "The highest power factor is sought among the dopings of 10¹⁷ to 10²¹ per cm³ that give the coefficient the carriers' own sign, and leave the Fermi level within 0.5 eV of the gap.", "Doping only moves the Fermi level in the static crystal's bands, which is crude at 10²¹ per cm³. Phonon drag and polarons are left out, and whether the crystal can be so doped or so heated isn't calculated.", "The remaining notes are on the crystal's structure and ground state.", "r²SCAN puts Cu's and Ag's filled d levels too high, so such a compound's gap is typically 0.8 to 1.5 eV too narrow, and can close."], "caution": "Some of these results are doubtful; see the notes after them.", "structure": {"cell": {"a": 8.635, "b": 5.275, "c": 8.038, "beta": 98.95}, "sites": [["Ag", "2a", 0, 0, 0], ["Nb", "2c", 0, 0, 0.5], ["P", "4i", 0.3177, 0, 0.2892], ["O", "4i", 0.1997, 0, 0.4176], ["O", "4i", 0.2401, 0, 0.1112], ["O", "8j", 0.076, 0.2647, 0.6672]], "relaxed_in": "r²SCAN", "starting_structure": "a calculated one from the Alexandria database"}, "values": {"net_doping_per_cm3": [1e+18, 1e+19, 1e+20, 1e+21], "seebeck_coefficient_microvolt_per_K": {"300 K": [-611, -414, -227, -90], "600 K": [-713, -515, -319, -138], "900 K": [-760, -562, -365, -173]}, "seebeck_coefficient_with_scattering_by_density_of_states_microvolt_per_K": {"300 K": [-535, -338, -157, -54], "600 K": [-644, -446, -253, -92], "900 K": [-702, -503, -307, -124]}, "seebeck_coefficient_by_axis_microvolt_per_K": {"best conducting": {"300 K": [-623, -426, -239, -99], "600 K": [-721, -523, -327, -139], "900 K": [-761, -562, -364, -169]}, "second": {"300 K": [-582, -385, -193, -34], "600 K": [-680, -482, -288, -137], "900 K": [-765, -567, -372, -204]}, "third": {"300 K": [-537, -340, -150, -20], "600 K": [-624, -426, -230, -50], "900 K": [-675, -476, -279, -88]}}, "conductivity_over_relaxation_time_1e18_per_ohm_m_s": {"300 K": [0.017, 0.17, 1.7, 14], "600 K": [0.014, 0.14, 1.4, 12], "900 K": [0.012, 0.12, 1.2, 10]}, "conductivity_over_relaxation_time_by_axis_1e18_per_ohm_m_s": {"best conducting": {"300 K": [0.039, 0.39, 3.9, 37], "600 K": [0.035, 0.35, 3.5, 33], "900 K": [0.03, 0.3, 2.9, 26]}, "second": {"300 K": [0.012, 0.11, 1.1, 5.1], "600 K": [0.007, 0.07, 0.67, 4.6], "900 K": [0.0054, 0.054, 0.52, 4.5]}, "third": {"300 K": [0.0018, 0.017, 0.14, 0.44], "600 K": [0.00075, 0.0075, 0.067, 0.32], "900 K": [0.00041, 0.0041, 0.038, 0.23]}}, "fermi_level_above_the_conduction_band_bottom_eV": {"300 K": [-0.12, -0.06, 0.01, 0.12], "600 K": [-0.3, -0.18, -0.06, 0.1], "900 K": [-0.51, -0.33, -0.15, 0.06]}, "conductivity_mass_in_electron_masses": {"300 K": [1.6, 1.6, 1.7, 2.0], "600 K": [2.0, 2.0, 2.0, 2.3], "900 K": [2.4, 2.4, 2.4, 2.7]}, "seebeck_mass_in_electron_masses": {"300 K": [2.5, 2.5, 2.6, 3.2], "600 K": [2.7, 2.7, 2.8, 2.7], "900 K": [2.6, 2.6, 2.6, 2.5]}, "highest_power_factor_over_relaxation_time_1e10_W_per_m_K2_s": {"300 K": 12, "600 K": 25, "900 K": 31}, "doping_at_that_power_factor_per_cm3": {"300 K": 7e+20, "600 K": 7e+20, "900 K": 9e+20}, "seebeck_coefficient_at_that_power_factor_microvolt_per_K": {"300 K": -110, "600 K": -166, "900 K": -180}, "gap_of_these_bands_eV": 2.94}, "ground_state": {"method": "r²SCAN", "program": "dft", "energy_above_hull_meV_per_atom": 16, "magnetic_order": "none"}, "notes_on_the_results": {"notes": ["The bands are r²SCAN's, corrected by a fit to HSE06's own levels at 50 k-points. Near the edges the fit misses a point that is left out of it by about 1 meV, on average.", "The bands have a gap of 2.94 eV, against a gap of 1.85 eV in r²SCAN with spin–orbit coupling.", "Within 0.3 eV of their bottom, the conduction bands have minima at Γ (one valley), at the zone-boundary point k = (1, 0, −0.5) (one valley, 0.09 eV higher) and at Γ (one valley, 0.24 eV higher). Here k is in the reciprocal axes of the conventional cell. Valleys with a barrier of under 15 meV between them count as one.", "The values without an axis are for grains of all orientations side by side. In so low a symmetry the axes are the conductivity's principal ones, which are found anew at each doping and temperature. It can conduct under 5% as well along the third as it does at best, so the coefficient there is of little use."]}, "run_times": {"this_property": ["r²SCAN+SOC single point with band energies, 4 runs (12 atoms, 63 k-points): from 9 s (bands at 14 k-points) to 27 s (bands at 138 k-points) on 16 vCPUs (AMD EPYC), summing to 66 s.", "Gaussian-process model of a hybrid's correction to the bands, 3 runs: 1 s each on 4 vCPUs (Intel Xeon), summing to 3 s.", "HSE06+SOC single point with band energies, 2 runs (12 atoms, 24 k-points, light settings): 62 s (bands at 17 k-points) and 76 s (bands at 22 k-points) on 16 vCPUs (AMD EPYC).", "BoltzTraP2, band interpolation and Boltzmann transport (12 atoms, 6 bands, 188 irreducible k-points): 4 s on 4 vCPUs (Intel Xeon).", "BoltzTraP2, band interpolation and search for valleys (12 atoms, 6 bands, 188 irreducible k-points): 2 s on 4 vCPUs (Intel Xeon).", "Together these used 55 vCPU-minutes."]}}